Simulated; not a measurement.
{"formula": "KH2PO3S", "space_group": "Cm", "property": "relaxed structure and formation energy", "method": {"name": "r²SCAN", "program": "dft", "known_error": "On oxides and halides in our tests, it missed measured formation enthalpies by 0.07 eV per atom and volumes by 1% on average. Its competing phases and elements may have used one too. Put on one zero, their energies agreed within 0.13 meV per atom in nine of ten, but about one magnetic run in fifty ended in another state."}, "notes": ["The hull is built from a list of measured and predicted phases of these elements, in the same method. Most of those were relaxed by a learned potential and then loosely by DFT, which in a few left the potential's cell as it was.", "The formation energy leaves out zero-point energy, which matters with so much hydrogen.", "A label such as O1 counts that element's sites, in the structure's order.", "Our list of phases has no other structure of this formula, so none was compared.", "The gap in r²SCAN is typically 20 to 30% too narrow, by our tests."], "structure": {"cell": {"a": 6.51, "b": 6.311, "c": 5.925, "beta": 109.51}, "sites": [["K", "2a", 0, 0, 0], ["H", "4b", 0.1734, 0.1906, 0.5808], ["P", "2a", 0.5003, 0, 0.5001], ["O", "2a", 0.2612, 0, 0.4854], ["O", "4b", 0.1133, 0.305, 0.6627], ["S", "2a", 0.5461, 0, 0.1871]], "relaxed_in": "r²SCAN", "before_relaxation": {"source": "a measured one from the Crystallography Open Database", "space_group": "Cm", "cell": {"a": 6.549, "b": 6.317, "c": 5.894, "beta": 109.13}, "sites": [["K", "2a", 0, 0, 0], ["H", "4b", 0.1595, 0.225, 0.5917], ["P", "2a", 0.5009, 0, 0.4994], ["O", "2a", 0.2647, 0, 0.4872], ["O", "4b", 0.1126, 0.3062, 0.6606], ["S", "2a", 0.5444, 0, 0.1844]]}}, "values": {"formation_energy_eV_per_atom": -1.629, "energy_above_hull_meV_per_atom": 0, "cohesive_energy_eV_per_atom": 4.18, "band_gap_eV": 5.28, "gap_is_direct": false, "least_direct_gap_eV": 5.34, "density_g_per_cm3": 2.2, "volume_Å3_per_atom": 14.34, "magnetic_order": "none", "dimensions_of_bonding": 3, "is_polar": true, "nearest_neighbours_Å": {"H–O": 1.02, "P–O": 1.53, "P–S": 1.97, "K–O": 2.81}, "neighbours": {"K": "5 O (1 at 2.81, 2 at 2.91 and 2 at 3.04 Å) and 4 S (2 at 3.32, 1 at 3.35 and 1 at 3.49 Å)", "H": "1 O at 1.02 Å, facing 1 O at 1.52 Å (O–H···O 172°)", "P": "3 O (1 at 1.53 and 2 at 1.58 Å) and 1 S at 1.97 Å", "O1": "2 H at 1.52 Å (bonded to other atoms), 1 P at 1.53 Å and 1 K at 2.81 Å", "O2": "1 H at 1.02 Å, 1 P at 1.58 Å and 2 K at 2.91 and 3.04 Å", "S": "1 P at 1.97 Å and 4 K (2 at 3.32, 1 at 3.35 and 1 at 3.49 Å)"}, "shortest_distances_of_other_pairs_Å": {"K–P": 3.59}, "lowest_mixture_of_other_formulas": [{"formula": "KH2PO4", "space_group": "Fdd2", "share_of_atoms": 0.75, "formation_energy_eV_per_atom": -1.964, "structure_is_from": "the Materials Project"}, {"formula": "K2P2S6", "space_group": "Immm", "share_of_atoms": 0.156, "formation_energy_eV_per_atom": -0.795, "structure_is_from": "the Materials Project"}, {"formula": "H2S", "space_group": "Pbcm", "share_of_atoms": 0.094, "formation_energy_eV_per_atom": -0.171, "structure_is_from": "the Materials Project"}], "energy_above_that_mixture_meV_per_atom": -17}, "measured": ["Measured at 293 K: a = 6.549 Å, b = 6.317 Å, c = 5.894 Å and β = 109.13° (Acta Chemica Scandinavica, 1994; COD 1558443). The relaxed volume is 0.4% smaller. In the measured cell, the relaxed fractional coordinates put every atom but H within 0.03 Å of its measured place, and every H within 0.26 Å. A measured place of H is often rough, above all where it was found with X-rays, which hardly see H and put it too near the atom that it is bonded to.", "Measured: volume 14.40 Å³/atom (293 K, diffraction)."], "notes_on_the_results": {"notes": ["DFT reaches this structure both by itself and after a learned potential has taken the relaxation's first steps. No distortion of lower symmetry was looked for, except any that an order of spins or orbitals brings, so the crystal may be unstable against one.", "The formation energy is relative to bcc K, H₂ molecules, black P (measured enthalpies usually start from red P or else from white P, which lies higher), O₂ molecules and orthorhombic S₈.", "The relaxed crystal is itself among the listed phases, one from the Materials Project, and the Materials Project or the COD lists a sample in its space group.", "No moments survive from a start with parallel spins.", "The band gap is indirect, from a point near k = (0, 0.24, 0.5) to Γ. The least direct gap lies at Γ. Here k is in the reciprocal axes of the conventional cell."]}, "run_times": {"relaxation_and_ground_state": ["r²SCAN single point, 3 runs (8 atoms): from 12 s (100 k-points, spin-polarised) to 12 s (360 k-points) on 4 vCPUs (AMD EPYC), summing to 36 s.", "r²SCAN relaxation, 2 runs (8 atoms): 11 s (100 k-points, 6 steps) and 22 s (50 k-points, 9 steps) on 4 vCPUs.", "r²SCAN single point with band energies, 2 runs (8 atoms, 100 k-points): 6 s (bands at 15 k-points) and 25 s (bands at 169 k-points) on 4 vCPUs.", "Together these used 6.7 vCPU-minutes."]}}